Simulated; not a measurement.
{"formula": "Te3Cl2", "space_group": "P2_1/c", "property": "Bader charges", "method": {"name": "r²SCAN+rVV10, with Bader's analysis of the density", "program": "our DFT code", "known_error": "In our tests on over 100 crystals, our DFT code's and VASP's mean charges of an element differed by 0.01 e in the median, and by about 0.3 e at most, in perchlorates, where our DFT code's match a calculation with all the electrons."}, "notes": ["Sites are numbered by element in the order of the structure's list, and are given only where an element's atoms differ by 0.05 e or more.", "A Bader charge is not an oxidation state: in a salt it's usually smaller, and in an alloy it also counts how the atoms share the space.", "Our own script averages the atoms' charges, and gives any maximum of the density on a bond between two like atoms of a non-metal or metalloid to those atoms.", "The values leave out spin–orbit coupling.", "The remaining notes are on the crystal's structure and ground state.", "The gap in r²SCAN+rVV10 is typically 20 to 30% too narrow, by our tests."], "structure": {"cell": {"a": 7.111, "b": 8.686, "c": 11.315, "beta": 117.98}, "sites": [["Te", "4e", 0.0096, 0.2462, 0.415], ["Te", "4e", 0.3005, 0.6595, 0.3547], ["Te", "4e", 0.3063, 0.1469, 0.8295], ["Cl", "4e", 0.2188, 0.5128, 0.6683], ["Cl", "4e", 0.2432, 0.0094, 0.4857]], "relaxed_in": "r²SCAN+rVV10", "starting_structure": "a measured one from the Crystallography Open Database"}, "values": {"mean_charges_e": {"Te": 0.39, "Cl": -0.58}, "charges_of_unlike_sites_e": {"Te1": 0.82, "Te2": 0.19, "Te3": 0.16}, "mean_basin_volumes_Å3": {"Te": 32.3, "Cl": 28.8}}, "ground_state": {"method": "r²SCAN+rVV10", "program": "our DFT code", "energy_above_hull_meV_per_atom": 0, "magnetic_order": "none"}, "run_times": {"this_property": ["Our DFT code, r²SCAN+rVV10 single point with Bader charges (20 atoms, 72 k-points): 25 s on 16 vCPUs (AMD EPYC)."]}}